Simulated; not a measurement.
{"formula": "Sr2B2S5", "space_group": "P1", "property": "Pockels effect", "method": {"name": "r²SCAN perturbation theory for χ⁽²⁾, the Raman tensors and the Born charges, and r²SCAN+rVV10 finite displacements for the vibrations at Γ, in a clamped cell at 0 K and at low optical frequency", "program": "The DFT code, with our own scripts for combining those by Veithen, Gonze and Ghosez's formula", "known_error": "In our tests on ten bulk crystals with gaps over 1.5 eV in r²SCAN, a main entry was typically 16% from the measured one and 0.6 to 1.3 times it, but three or four times off against films of AlN and GaN, and other entries were rougher."}, "notes": ["r is in Voigt's notation, with x along a and y in the plane of a and b. Symmetry gives the entries that aren't listed, and all change sign in the inverted crystal.", "Each largest value is over all polarisations of the light and directions of the field. The field's sense, which isn't given, is the one that makes r positive, and its parts' signs follow that.", "A field E changes the refractive index n by −n³rE/2.", "The electrons' and the ions' parts are given for the six largest entries only.", "The remaining notes are on the crystal's structure and ground state.", "The gap in r²SCAN+rVV10 is typically 20 to 30% too narrow, by our tests."], "structure": {"cell": {"a": 5.571, "b": 6.089, "c": 7.949, "alpha": 100.59, "beta": 106.74, "gamma": 113.4}, "sites": [["Sr", "1a", 0, 0, 0], ["Sr", "1a", 0.3558, 0.8007, 0.4307], ["B", "1a", 0.2128, 0.2669, 0.5973], ["B", "1a", 0.2888, 0.6614, 0.9748], ["S", "1a", -0.0006, 0.9701, 0.6177], ["S", "1a", -0.029, 0.4783, 0.0048], ["S", "1a", 0.3414, 0.2895, 0.4144], ["S", "1a", 0.3698, 0.5913, 0.7661], ["S", "1a", 0.5559, 0.971, 0.1396]], "relaxed_in": "r²SCAN+rVV10", "starting_structure": "a calculated one from the Alexandria database"}, "values": {"largest_r_pm_per_V": 3.37, "largest_n3r_pm_per_V": 30.7, "largest_n3r_over_the_permittivity_along_the_field_pm_per_V": 3.75, "of_the_largest_r": {"light_polarised": "at θ = 32° from z and φ = −142° from x", "field": "at θ = 24° from z and φ = −166° from x", "electrons_part_pm_per_V": 2.8, "ions_part_pm_per_V": 0.58, "clamped_permittivity_along_the_field": 8.37, "vibrations_that_give_most": [{"frequency_cm-1": 139, "part_pm_per_V": 0.6, "kinetic_energy": "65% on S and 30% on Sr"}, {"frequency_cm-1": 177, "part_pm_per_V": -0.38, "kinetic_energy": "63% on S and 31% on Sr"}, {"frequency_cm-1": 124, "part_pm_per_V": 0.35, "kinetic_energy": "56% on S and 40% on Sr"}]}, "of_the_largest_n3r_over_the_permittivity": {"light_polarised": "at θ = 31° from z and φ = −155° from x", "field": "along c", "refractive_index": 2.1, "r_pm_per_V": 3.26, "electrons_part_pm_per_V": 2.73, "ions_part_pm_per_V": 0.53, "clamped_permittivity_along_the_field": 8.07, "vibrations_that_give_most": [{"frequency_cm-1": 139, "part_pm_per_V": 0.49, "kinetic_energy": "65% on S and 30% on Sr"}, {"frequency_cm-1": 177, "part_pm_per_V": -0.32, "kinetic_energy": "63% on S and 31% on Sr"}]}, "r_pm_per_V": {"r53": -2.52, "r31": -1.89, "r32": -1.54, "r13": -1.49, "r43": -1.34, "r21": 1.08, "r63": 1.01, "r22": 0.98, "r23": -0.94, "r62": 0.91, "r33": 0.88, "r41": 0.86, "r42": -0.85, "r11": 0.78, "r12": 0.45, "r51": -0.26, "r52": 0.2, "r61": 0.19}, "electrons_parts_pm_per_V": {"r53": -1.63, "r31": -1.6, "r32": -1.39, "r13": 0.0, "r43": -1.47, "r21": 0.78}, "ions_parts_pm_per_V": {"r53": -0.88, "r31": -0.29, "r32": -0.15, "r13": -1.5, "r43": 0.13, "r21": 0.29}, "refractive_indices_for_light_polarised": {"at θ = 59° from z and φ = −25° from x": 1.799, "at θ = 88° from z and φ = 66° from x": 2.02, "at θ = 31° from z and φ = 160° from x": 2.123}}, "ground_state": {"method": "r²SCAN+rVV10", "program": "dft", "energy_above_hull_meV_per_atom": 80, "magnetic_order": "none"}, "notes_on_the_results": {"notes": ["The electrons' response keeps r²SCAN's own gap, which is about 3.0 eV on its k-mesh, though a mesh can miss the band edges. The cell is clamped, as above its acoustic resonances, so the part that a piezoelectric strain adds is left out.", "The product n³r is largest for about the same light and field as r."]}, "run_times": {"this_property": ["r²SCAN DFPT Raman tensors and χ⁽²⁾ with their ground state (9 atoms, 48 k-points, further k-points of its own for the field's response): 4.0 min on 16 vCPUs (Intel Xeon).", "r²SCAN+rVV10 finite-difference Γ-point phonons with their ground state (9 atoms, 75 k-points): 74 s on 16 vCPUs (AMD EPYC).", "r²SCAN DFPT permittivity and Born charges with their ground state (9 atoms, 75 k-points, further k-points of its own for the field's response): 9 s on 16 vCPUs (AMD EPYC).", "Together these used 86 vCPU-minutes."]}}